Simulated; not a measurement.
{"formula": "K2PbThTe4", "space_group": "P2/m", "property": "band gap", "method": {"name": "HSE06, without phonons or spin–orbit coupling, but for the values that name the coupling", "program": "dft", "known_error": "In our tests on 150 semiconductors to which it gave 1 to 4 eV, HSE06 missed the measured gap by 0.3 eV on average, and was up to about 1 eV too narrow in ionic ones."}, "notes": ["The change that spin–orbit coupling makes to the gap is from HSE06 made self-consistent with it.", "In our tests on 16 gaps under 4 eV, HSE06 with the coupling was 0.2 eV narrower than measured on average, and it can be 1 eV narrower in an ionic crystal.", "Coordinates of k are in the reciprocal axes of the conventional cell."], "values": {"band_gap_eV": 1.76, "gap_type": "indirect", "valence_top_at": "zone-boundary point k = (0.5, 0, 0)", "conduction_bottom_at": "Γ", "least_direct_gap_eV": 1.97, "least_direct_gap_at": "zone-boundary point k = (0.5, 0, −0.5)", "band_gap_with_spin_orbit_eV": 1.61, "least_direct_gap_with_spin_orbit_eV": 1.82}, "structure": {"cell": {"a": 8.063, "b": 4.633, "c": 8.455, "beta": 107.96}, "sites": [["K", "1a", 0, 0, 0], ["K", "1e", 0.5, 0.5, 0], ["Pb", "1f", 0, 0.5, 0.5], ["Th", "1g", 0.5, 0, 0.5], ["Te", "2m", 0.2523, 0, 0.7183], ["Te", "2n", 0.27, 0.5, 0.2835]], "relaxed_in": "r²SCAN+rVV10", "starting_structure": "a calculated one from the Alexandria database"}, "ground_state": {"method": "r²SCAN+rVV10", "program": "dft", "energy_above_hull_meV_per_atom": 3, "band_gap_eV": 1.54, "band_gap_with_spin_orbit_eV": 1.41, "magnetic_order": "none"}, "run_times": {"this_property": ["HSE06 single point with band energies, 2 runs (8 atoms): 19 s (12 k-points, bands at 2 k-points) and 31 s (45 k-points, bands at 7 k-points) on 16 vCPUs (Intel Xeon).", "HSE06+SOC single point with band energies (8 atoms, 12 k-points, bands at 2 k-points): 76 s on 16 vCPUs (Intel Xeon).", "Together these used 34 vCPU-minutes."]}}